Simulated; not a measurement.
{"formula": "CaSiN2", "space_group": "Pbca", "property": "the gap in a hybrid whose exact exchange follows the crystal's screening at every distance", "method": {"name": "a range-separated dielectric-dependent hybrid, starting from the crystal as relaxed in r²SCAN", "program": "dft", "run_in": "DD-RSH-CAM", "in_general": "DD-RSH-CAM (Chen et al., 2018, Phys. Rev. Materials 2, 073803) has full exact exchange at short range, and at long range a share 1/ε∞, by r²SCAN. Elements beyond Ni bring spin–orbit coupling, except beside some lanthanides. Zero-point motion is omitted. On 37 semiconductors without O or Cu, at measured cells, its mean error was 0.16 eV, and plain HSE06's 0.22. Many oxides' gaps are 0.5 to 1 eV too wide. The DFT code gives the permittivity, the screening and the levels. Our own scripts fit the range, and find the band edges, taking levels between the k-mesh's points from a like hybrid of shorter range."}, "notes": ["The DFT code calculated the crystal as relaxed in r²SCAN, with no atom moved, and made its orbitals self-consistent in the dielectric-dependent hybrid DD-RSH-CAM. Here its share of exact exchange falls from 100% at short range to 21.6% at long range, and the rest is PBE's. The share is half way down when two electrons are 0.34 Å apart."], "structure": {"cell": {"a": 5.121, "b": 10.196, "c": 14.788}, "sites": [["Ca", "8c", 0.1521, 0.2257, 0.1875], ["Ca", "8c", 0.241, 0.509, 0.5651], ["Si", "8c", 0.1837, 0.23, 0.4373], ["Si", "8c", 0.2272, 0.5163, 0.812], ["N", "8c", 0.0949, 0.5232, 0.2156], ["N", "8c", 0.1486, 0.7231, 0.0354], ["N", "8c", 0.1953, 0.5732, 0.4091], ["N", "8c", 0.2234, 0.1799, 0.8382]], "relaxed_in": "r²SCAN", "starting_structure": "a measured one from the Crystallography Open Database"}, "values": {"band_gap_by_DD-RSH-CAM_in_eV": 5.46, "excess_of_the_least_direct_gap_over_the_band_gap_by_DD-RSH-CAM_in_eV": 0, "electronic_permittivity_by_r²SCAN": 4.62, "inverse_range_of_the_screening_in_Å⁻¹": 1.4}, "notes_on_the_results": {"notes": ["The share at long range is the inverse of the electronic permittivity, which by perturbation theory in r²SCAN is 4.62, the mean of the principal values 4.59, 4.60 and 4.67.", "The inverse range, μ = 1.40 Å⁻¹, is fitted to the screening, as calculated at 1756 wavevectors in the random-phase approximation on r²SCAN's bands.", "Band gap in DD-RSH-CAM, without spin–orbit coupling: 5.46 eV, direct, at Γ."]}, "run_times": {"this_calculation": ["r²SCAN DFPT permittivity and Born charges with their ground state (64 atoms, 16 k-points, further k-points of its own for the field's response): 49 s on 16 vCPUs (AMD EPYC).", "RPA@r²SCAN dielectric matrix at one q-point with its ground state (64 atoms, 2 k-points, 3,221 empty bands, 100 eV screening cutoff): 5.0 min on 16 vCPUs (AMD EPYC).", "DD-RSH-CAM single point (64 atoms, 8 k-points): 3.9 min on 32 vCPUs (AMD EPYC).", "DD-RSH-CAM's screened stand-in single point with band energies (64 atoms, 8 k-points, bands at 5 k-points): 4.2 min on 32 vCPUs (AMD EPYC).", "Together these used 5.9 vCPU-hours."]}}